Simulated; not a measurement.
{"formula": "TbZn", "space_group": "Pm-3m", "property": "optical response and colour of a metal", "method": {"name": "r²SCAN", "program": "our DFT code", "known_error": "In our tests on 21 metals, its reflectance near 633 nm missed the measured one by 4 percentage points in the median, but by 19 to 28 in copper, TiN and AuAl₂, and in an earlier test by 38 in VN."}, "notes": ["The spectrum is that of independent particles, without local fields or spin–orbit coupling. The free electrons' damping isn't calculated, but taken as 0.1 eV. The transitions between bands are smeared by 0.1 eV, and their lifetimes, which would smooth peaks and dips, are left out.", "A reflectance is a flat surface's at normal incidence, and the colour is that of its mirror reflection in daylight. They and ε are means over polarisations. The film is free-standing and has that mean ε, and the sunlight is AM1.5G. The sphere is far smaller than the wavelength, and a value for a range is a mean over photon energy.", "These are the figures of the magnetic order that is given, and can change much with that order. The plasma energy and colour can be far off if the moments are false. The 4f electrons of Tb are held in the core, so every transition from or to them is missing.", "The lowest plasmon is taken as the first energy at which ε₁ rises through zero with an ε₂ under 2, or under 5 if that zero is sharp. The strongest peak of energy loss can lie far higher. Over 8 eV ε₁ often grazes zero, so the plasmon can be many eV wide, and another zero could have counted. Its energy hasn't been tested against measurement.", "The remaining notes are on the crystal's structure and ground state.", "Tb is calculated as trivalent, with its 4f electrons held in the core, so their moment and levels are left out. Its PAW file is pslibrary's, regenerated with an added f projector that was set by agreement with VASP."], "caution": "The crystal's structure or ground state is in some doubt; see the notes after the results.", "values": {"unscreened_plasma_energy_of_free_electrons_eV": 4.16, "lowest_plasmon_eV": 12.82, "interband_onset_eV": null, "reflectance_percent": {"450 nm": 50, "550 nm": 51, "633 nm": 52, "650 nm": 52}, "permittivity_at_633_nm": {"ε1": 1.7, "ε2": 20}, "interband_ε2": {"0.5 eV": 22, "0.75 eV": 18, "1 eV": 17, "1.25 eV": 22, "1.5 eV": 24, "2 eV": 20, "3 eV": 13, "5 eV": 5.4}, "colour_CIELAB": {"L*": 77, "a*": 1, "b*": 1, "C*": 2}, "sunlight_absorbed_by_an_opaque_piece_percent": 46, "daylight_through_a_10_nm_film_percent": 25, "absorption_of_a_small_sphere_in_water_um2_per_um3": {"400 to 700 nm": 16, "700 to 1350 nm": 5.8}, "mean_interband_ε2_from_800_to_2500_nm": 20}, "structure": {"cell": {"a": 3.561}, "sites": [["Tb", "1a", 0, 0, 0], ["Zn", "1b", 0.5, 0.5, 0.5]], "relaxed_in": "r²SCAN", "starting_structure": "a measured one from the Crystallography Open Database"}, "ground_state": {"method": "r²SCAN", "program": "our DFT code", "energy_above_hull_meV_per_atom": 0, "magnetic_order_without_4f_moments": "ferromagnetic", "kind_of_order_is_decided_in_this_method": false}, "notes_on_the_results": {"notes": ["The mean ε₁ first rises through zero at 0.94 eV, but with an ε₂ of 19 that is too damped to count as a plasmon. The lowest zero that is sharp, or has little loss, is the plasmon at 12.82 eV.", "Up to 8 eV, the mean ε₂ of the transitions between bands has local peaks of 24 at 1.4 eV and 6.1 at 6.8 eV. It is already over 1 at 0.3 eV, the lowest energy that is looked at, so no onset is given. A clear window, in which it stays under 1 just above the plasmon, is looked for only where the plasmon lies under 5 eV.", "The absorption of a small sphere of it in water has no strong, clear peak between 0.5 and 5 eV, but rises to 99 μm² per μm³ by 5 eV. The sphere's plasmon needs ε₁ near −3.5 and a small ε₂.", "The remaining notes are on the crystal's structure and ground state.", "The magnetic order is undecided, since the lowest states are too close to rank with confidence. DFT often gives a metal weak moments, outside its 4f shells, that the real one lacks, so this one's may not be real."]}, "run_times": {"this_property": ["Our DFT code, r²SCAN single point with independent-particle optics (2 atoms, 4,394 k-points, 19 empty bands, spin-polarised): 83 s on 4 vCPUs (AMD EPYC)."]}}